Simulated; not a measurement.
{"formula": "PrMo2SbO9", "space_group": "C2/c", "property": "band gap", "method": {"name": "HSE06, without phonons or spin–orbit coupling, but for the values that name the coupling", "program": "our DFT code"}, "notes": ["HSE06's band edges were sought on its k-mesh, at points where the ground state's bands lie at or near their edges, and where its own levels pointed to a narrower gap. So a place that symmetry doesn't fix is usually taken from those bands, and is only rough.", "Real 4f levels can lie within the gap, and absorb light below it.", "Coordinates of k are in the reciprocal axes of the conventional cell.", "The remaining notes are on the crystal's structure and ground state.", "Pr is calculated as trivalent, with its 4f electrons held in the core, so their moment and levels are left out. Its PAW file is pslibrary's, regenerated with an added f projector that was set by agreement with VASP.", "Pr's filled 4f level can really lie above the anions' bands, and narrow the gap greatly. Pr₂O₃'s measured optical gap is 3.9 eV (quoted by Boust et al., arXiv:2110.00400), while in our test HSE06 gave 5.3 with Pr's 4f shell frozen.", "The ground state's values with spin–orbit coupling are our DFT code's without it, plus the changes that VASP finds in r²SCAN, since our DFT code can't add it with our PAW files that hold 4f electrons in the core."], "values": {"band_gap_eV": 4.3, "gap_type": "indirect", "valence_top_at": "Γ", "conduction_bottom_at": "near k = (0.42, 0, 0.15)", "least_direct_gap_eV": 4.34, "least_direct_gap_at": "near k = (0.4, 0, 0.13)", "band_gap_with_spin_orbit_eV": 4.29, "least_direct_gap_with_spin_orbit_eV": 4.33}, "structure": {"cell": {"a": 13.16, "b": 14.528, "c": 10.972, "beta": 123.58}, "sites": [["Pr", "4e", 0, 0.1239, 0.25], ["Pr", "4e", 0, 0.6747, 0.25], ["Mo", "8f", 0.155, 0.1053, 0.0282], ["Mo", "8f", 0.248, 0.1869, 0.6978], ["Sb", "8f", 0.1342, 0.4863, 0.5375], ["O", "8f", 0.0181, 0.4436, 0.599], ["O", "8f", 0.0785, 0.0179, 0.9013], ["O", "8f", 0.0869, 0.2108, 0.9437], ["O", "8f", 0.1239, 0.2618, 0.2815], ["O", "8f", 0.1429, 0.086, 0.1786], ["O", "8f", 0.1426, 0.1605, 0.5142], ["O", "8f", 0.1811, 0.2647, 0.7558], ["O", "8f", 0.1905, 0.4084, 0.9276], ["O", "8f", 0.2043, 0.4193, 0.1957]], "relaxed_in": "r²SCAN", "starting_structure": "a calculated one from the Materials Project"}, "ground_state": {"method": "r²SCAN", "program": "our DFT code", "energy_above_hull_meV_per_atom": 0, "band_gap_eV": 3.52, "band_gap_with_spin_orbit_eV": 3.51, "magnetic_order_without_4f_moments": "none"}, "notes_on_the_results": {"notes": ["The gap with spin–orbit coupling is HSE06's, less the 0.01 eV that the coupling takes from the gap in VASP's r²SCAN on this structure. That is only an estimate. The least direct gap with it is estimated in the same way. The coupling can't be added in our DFT code, since our PAW files with 4f electrons in the core are only scalar-relativistic."], "on_the_method": {"known_error": "In our tests on 35 oxides of early transition metals to which it gave over 4 eV, HSE06's gap was always wider than the measured one, mostly an edge of absorption, by 1.0 eV on average."}}, "run_times": {"this_property": ["Our DFT code, HSE06 single point with band energies (52 atoms, 9 k-points, bands at 7 k-points): 14 min on 32 vCPUs (Intel Xeon)."]}}